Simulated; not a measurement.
{"formula": "Fr8AmO6", "space_group": "R-3", "property": "orbital make-up of the electronic states", "method": {"name": "r²SCAN+rVV10, with Löwdin's projections of the states", "program": "our DFT code", "known_error": "In our tests on 61 crystals, our DFT code and VASP agreed within 0.05 eV on a centre and 1 point on a share nine times in ten, but another choice of orbitals often changes a share by 10 to 60% of itself, and typically moves a centre by 0.1 eV, or by 0.3 for an early metal's d and 0.7 for a metal's p."}, "notes": ["Our DFT code projects the states on free atoms' orbitals, made orthogonal by Löwdin's method, and our own script averages over energy, so counts and shares are approximate.", "A shell's centre is the mean energy of the middle 80% of its filled states, over all its element's atoms, and its marks are the means around their 10% and 90% points. Its count includes its share of the bonds, so a formally empty shell has one too.", "What a shell has below the lowest energy that is counted, as in the 2s bands of N, O and F, is left out, so its count can be short.", "Energies are from the Fermi level, and states are counted down to −12 eV. A shell may have gaps between its marks, so its centre is a mean and needn't be a level. Weight in a distant band can pull a mark far out, and the centre too.", "In reality the 5f states of Am are much changed by spin–orbit coupling and by correlation, which are left out, so their figures are only a rough guide.", "Densities of states are of both spins, and are converged to about 5%, except beside narrow peaks and in dips. Those at the Fermi level are averaged over about 0.1 eV, so beside a steep edge they take in its tail.", "The empty d shell of Fr isn't projected on, though those of Ca, Sr and Ba are. So the other atoms' figures take in part of that weight, and can read up to about a fifth higher than they would beside one of those three.", "The rest of the states lies in shells that aren't named, such as most elements' outer s, or in no orbital, as between the atoms. Most metals' empty p shells aren't projected on, so their neighbours' counts and shares take in part of that weight.", "The d shell of Am is wide enough to take in part of the neighbours' states, so its weight in the filled states and at the Fermi level can be too high.", "The remaining notes are on the crystal's structure and ground state.", "Nearly all the compounds of Am and Fr from which the hull is built are copies of like elements' compounds, so a missing competing phase is likelier than usual.", "A partly filled 5f shell has several states in r²SCAN, and a calculation can end in one that is up to 0.1 eV per atom above the lowest, with another gap and another ranking of the magnetic orders. In our tests, r²SCAN's volumes for metals with moments on americium ran from 4 to 15% too large. In our tests against measurement, r²SCAN bound trivalent americium too weakly, by about 0.8 eV for each Am atom, and tetravalent by 0.4. So it can make americium divalent where it really isn't.", "The ground state's moments on americium are the spins alone, without the orbital moments that spin–orbit coupling brings. In trivalent americium, the usual kind, the orbital moment cancels the spin, so americium may really have no moment.", "Without a U, r²SCAN+rVV10 can turn an insulating oxide or halide with moments into a metal.", "r²SCAN+rVV10 can give a metal moments that are too large, or that the real one lacks, and can choose the wrong order."], "caution": "The crystal's structure or ground state is in some doubt; see the notes after the results.", "structure": {"cell": {"a": 7.263, "c": 29.333}, "sites": [["Fr", "6c", 0, 0, 0.3332], ["Fr", "18f", -0.0009, 0.3332, 0.2302], ["Am", "3a", 0, 0, 0], ["O", "18f", 0.0016, 0.2459, 0.0486]], "relaxed_in": "r²SCAN+rVV10", "starting_structure": "a guess, made by putting other elements into another crystal's structure, with its cell estimated from like compounds, by learned potentials and a fit to DFT's volumes"}, "values": {"filled_shells": {"Am 6d": {"electrons_per_atom": 1.5, "centre_eV": -2.98, "lower_mark_eV": -7.6, "upper_mark_eV": -2.2}, "Am 5f": {"electrons_per_atom": 5.9, "centre_eV": -1.36, "lower_mark_eV": -2.5, "upper_mark_eV": -0.3}, "O 2p": {"electrons_per_atom": 5.1, "centre_eV": -2.18, "lower_mark_eV": -3.6, "upper_mark_eV": -1.5}}, "states_at_the_fermi_level_per_eV_per_atom": null, "mean_states_per_eV_per_atom_in_ranges_from_the_fermi_level": {"−1.5 to 0 eV": 0.23, "−0.3 to 0 eV": 0.22, "0 to 0.3 eV": 0.033, "0 to 1.5 eV": 0.27}, "shares_at_the_fermi_level_percent": {"Am 5f": 54, "O 2p": 31, "the rest": 15}, "states_at_the_fermi_level_per_eV_per_atom_of_its_element": null}, "ground_state": {"method": "r²SCAN+rVV10", "program": "our DFT code", "energy_above_hull_meV_per_atom": 40, "magnetic_order": "antiferromagnetic", "kind_of_order_is_decided_in_this_method": false}, "notes_on_the_results": {"notes": ["No value is given for the states at the Fermi level, since the states vary too steeply with energy there for an average to describe them.", "Within 1.5 eV of the Fermi level the density of states, per eV and atom and averaged over about 0.1 eV, is highest (1.01) at −0.80 eV. It stays above half of that from −0.88 to −0.68 eV. Unaveraged, it is under 0.002, as in a gap or a very light band, from about −1.49 to −0.84 eV.", "The remaining notes are on the crystal's structure and ground state.", "The magnetic order is undecided, since the lowest states are too close to rank with confidence.", "Spin–orbit coupling, which is left out, splits the 5f bands of americium, and DFT can miss strong correlation in them, so the real states at the Fermi level may be quite different."]}, "run_times": {"this_property": ["Our DFT code, r²SCAN+rVV10 single point with density of states (30 atoms, 60 k-points, 420-point k-mesh for the density of states, spin-polarised): 7.6 min on 16 vCPUs (AMD EPYC).", "Our DFT code, r²SCAN+rVV10 single point with density of states (30 atoms, 60 k-points, 420-point k-mesh for the density of states, spin-polarised): 8.4 min on 32 vCPUs (AMD EPYC).", "Together these used 6.5 vCPU-hours."]}}